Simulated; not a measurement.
{"formula": "RuTe2", "space_group": "Pnnm", "property": "phonon spectrum", "method": {"name": "harmonic phonons by finite displacements in r²SCAN", "program": "The DFT code for the forces and phonopy 4.13 for the interpolation, with our own scripts for the force constants and sums", "known_error": "In our tests of r²SCAN on insulators without moments, the highest optical frequency at Γ, without any longitudinal shift, was typically 1.3% from the measured one (91 crystals) and the entropy at 298 K 1.2% (62), with nine in ten within about 6 and 4%, but one soft polar mode was 30% too low."}, "notes": ["The force constants are from frozen waves at 12 distinct wavevectors, on a superlattice that is at least 10 Å across.", "The LO–TO splitting is from Born charges and ε∞ found by perturbation theory with r²SCAN.", "The optical frequencies at Γ are without the shift of the longitudinal modes.", "The sums over the modes are given whether or not the crystal survives to each temperature, and leave out anharmonicity and thermal expansion.", "An instability between the calculated wavevectors could be missed, as could a weak one to a uniform strain.", "The Debye temperature is that of a Debye spectrum with the same mean frequency, and can lie far from the usual one, which rests on the sound waves.", "The dispersion's lines are in the reciprocal axes of the conventional cell, and run from Γ up to the wave that doubles the primitive cell. A point with * is interpolated, which is least sure for the lowest branches, and can make a real mode imaginary. At ζ = 0 the longitudinal modes have their shift for that direction.", "Wavevectors q are in the reciprocal axes of the conventional cell.", "The values leave out spin–orbit coupling."], "caution": "The crystal's structure or ground state is in some doubt; see the notes after the results.", "values": {"has_imaginary_modes": false, "highest_frequency_cm-1": 267, "optical_frequencies_at_gamma_cm-1": [106, 120, 145, 146, 153, 154, 176, 184, 186, 195, 209, 211, 220, 235, 236], "highest_longitudinal_frequency_at_gamma_cm-1": 267, "frequencies_at_zone_boundary_cm-1": {"q = (0, 1/2, 0)": [64, 64, 79, 79, 130, 130, 150, 150, 155, 155, 183, 183, 211, 211, 222, 222, 248, 248], "q = (1/2, 0, 0)": [80, 80, 92, 92, 131, 131, 134, 134, 145, 145, 194, 194, 222, 222, 225, 225, 234, 234], "q = (1/2, 1/2, 0)": [82, 82, 105, 105, 105, 105, 141, 141, 154, 154, 192, 192, 222, 222, 225, 225, 240, 240], "q = (1/2, 0, 1/2)": [91, 91, 117, 117, 151, 151, 157, 157, 168, 168, 186, 186, 194, 194, 208, 208, 226, 226], "q = (0, 0, 1/2)": [98, 98, 124, 124, 144, 144, 158, 158, 173, 173, 179, 179, 194, 194, 217, 217, 226, 226], "q = (0, 1/2, 1/2)": [99, 99, 133, 133, 149, 149, 152, 152, 171, 171, 179, 179, 204, 204, 220, 220, 224, 224], "q = (1/2, 1/2, 1/2)": [111, 111, 114, 114, 131, 131, 147, 147, 179, 179, 190, 190, 202, 202, 216, 216, 222, 222]}, "dispersion_cm-1": {"(ζ, 0, 0)": {"ζ = 0": [0, 0, 0, 106, 120, 145, 146, 154, 159, 176, 184, 186, 200, 209, 211, 235, 236, 246], "ζ = 1/8*": [24, 27, 37, 104, 120, 142, 145, 146, 163, 176, 177, 193, 204, 210, 211, 235, 235, 246], "ζ = 1/4*": [46, 52, 72, 99, 120, 127, 144, 146, 154, 168, 183, 197, 212, 212, 214, 232, 234, 243], "ζ = 3/8*": [65, 74, 91, 99, 115, 123, 143, 144, 146, 154, 189, 196, 217, 220, 221, 227, 233, 240], "ζ = 1/2": [80, 80, 92, 92, 131, 131, 134, 134, 145, 145, 194, 194, 222, 222, 225, 225, 234, 234]}, "(0, ζ, 0)": {"ζ = 0": [0, 0, 0, 106, 123, 145, 146, 153, 154, 176, 184, 190, 195, 209, 211, 220, 236, 267], "ζ = 1/8*": [16, 22, 36, 102, 119, 146, 146, 152, 156, 173, 180, 195, 196, 207, 210, 225, 234, 266], "ζ = 1/4*": [32, 44, 69, 92, 110, 147, 149, 151, 159, 171, 172, 195, 202, 207, 212, 231, 232, 262], "ζ = 3/8*": [48, 63, 79, 88, 109, 147, 149, 150, 157, 158, 177, 189, 207, 210, 216, 227, 240, 256], "ζ = 1/2": [64, 64, 79, 79, 130, 130, 150, 150, 155, 155, 183, 183, 211, 211, 222, 222, 248, 248]}, "(0, 0, ζ)": {"ζ = 0": [0, 0, 0, 106, 120, 145, 146, 153, 154, 176, 184, 186, 195, 209, 211, 220, 235, 257], "ζ = 1/8*": [26, 33, 50, 118, 118, 143, 149, 155, 156, 175, 183, 186, 192, 207, 210, 220, 233, 255], "ζ = 1/4": [53, 65, 96, 116, 139, 142, 153, 155, 161, 174, 181, 187, 188, 203, 208, 220, 228, 249], "ζ = 3/8*": [79, 92, 118, 132, 134, 147, 151, 160, 169, 174, 178, 190, 191, 192, 213, 218, 221, 240], "ζ = 1/2": [98, 98, 124, 124, 144, 144, 158, 158, 173, 173, 179, 179, 194, 194, 217, 217, 226, 226]}}, "density_of_states": {"bin_width_cm-1": 20, "percent_of_modes": [0, 0, 1, 3, 8, 8, 11, 15, 11, 11, 14, 14, 2, 0]}, "mean_frequency_cm-1": 164, "mean_frequency_by_element_cm-1": {"Ru": 192, "Te": 150}, "debye_temperature_of_the_mean_frequency_K": 315, "widest_gap_cm-1": 0, "zero_point_energy_meV_per_atom": 30.6, "vibrational_free_energy_meV_per_atom": {"50 K": 30, "100 K": 27, "200 K": 9, "298 K": -20, "600 K": -152, "1000 K": -387}, "vibrational_entropy_J_per_K_mol_atoms": {"50 K": 2.5, "100 K": 10.2, "200 K": 23.7, "298 K": 32.8, "600 K": 49.8, "1000 K": 62.4}, "isochoric_heat_capacity_J_per_K_mol_atoms": {"50 K": 6.3, "100 K": 15.9, "200 K": 22.1, "298 K": 23.6, "600 K": 24.6, "1000 K": 24.8}, "isochoric_specific_heat_at_298_K_J_per_g_K": 0.199, "mean_on_site_force_constant_N_per_m": {"Ru": 234, "Te": 185}, "rms_displacement_along_one_axis_at_298_K_Å": {"Ru": 0.058, "Te": 0.062}, "rms_displacement_along_one_axis_at_0_K_Å": {"Ru": 0.031, "Te": 0.031}, "rms_displacement_by_axis_at_298_K_Å": {"Ru": {"a": 0.058, "b": 0.056, "c": 0.059}, "Te": {"a": 0.063, "b": 0.061, "c": 0.064}}}, "measured": ["Measured on RuTe2 (Pa-3): heat capacity 72.42 J/(mol K) (powder, 298.15 K, adiabatic calorimetry).", "Measured on RuTe2 (Pa-3): highest zone-centre phonon 247 cm⁻¹ (single crystal, 80 K, far-infrared reflectance peak).", "Measured on RuTe2 (Pa-3): standard entropy 94.95 J/(mol K) (powder, 298.15 K, adiabatic calorimetry)."], "structure": {"cell": {"a": 5.334, "b": 6.441, "c": 4.039}, "sites": [["Ru", "2a", 0, 0, 0], ["Te", "4g", 0.2196, 0.3671, 0]], "relaxed_in": "r²SCAN", "starting_structure": "a measured one from the Crystallography Open Database"}, "ground_state": {"method": "r²SCAN", "program": "dft", "energy_above_hull_meV_per_atom": 0, "magnetic_order": "none"}, "notes_on_the_results": {"notes": ["The zone's boundary is listed only where a wave doubles the cell. The softest mode there has 69% of its kinetic energy on Te and 31% on Ru, and moves the atoms mostly along c.", "The spectrum has no gap wider than 6 cm⁻¹.", "The remaining notes are on the crystal's structure and ground state.", "Without spin–orbit coupling, a narrow gap in r²SCAN of a compound of Sb, Te, Hg or Tl can be too wide as well as too narrow."]}, "run_times": {"this_property": ["r²SCAN single point, 9 runs (6 atoms, 384 k-points): 15 to 57 s each on 4 vCPUs (AMD EPYC), summing to 6.6 min.", "r²SCAN single point, 34 runs: from 21 s (12 atoms, 192 k-points) to 65 s (24 atoms, 96 k-points) on 16 vCPUs (AMD EPYC), summing to 21 min.", "r²SCAN DFPT permittivity and Born charges with their ground state (6 atoms, 160 k-points, further k-points of its own for the field's response): 44 s on 4 vCPUs (AMD EPYC 9R45).", "phonopy, phonon spectrum and thermal properties from given force constants (6 atoms): 2 s on 4 vCPUs (Intel Xeon).", "phonopy, phonon density of states from given force constants (6 atoms): 2 s on 4 vCPUs (Intel Xeon).", "phonopy, phonon dispersion from given force constants (6 atoms): 2 s on 4 vCPUs (Intel Xeon).", "Together these used 6.2 vCPU-hours."]}}